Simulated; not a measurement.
{"formula": "BaAgScSe3", "space_group": "P2_1/m", "property": "point defect", "of": {"defect": "Ag vacancy"}, "method": {"name": "DD-RSH-CAM supercell at one k-point, with the atoms held where r²SCAN+rVV10 left them after a search in PBEsol, and corrected for its size", "program": "VASP 6.6.1, with our DFT code for the band gap and the permittivities, and pydefect 0.10.1 for the correction"}, "notes": ["Charges from +1 to −1 were calculated, in a supercell of 48 atoms whose images lie 10.5 Å apart. There, at one mean-value k-point, away from Γ, VASP relaxed seven defect structures with PBEsol, and then, with r²SCAN+rVV10, the best at each charge that the defect held. A relaxation stops, often at its first step in the second functional, once it is predicted to gain under 4 meV more in the first or 8 meV in the second, and that gain is counted. One that runs out of steps may have up to 50 meV left. The size correction (after Kumagai and Oba) uses a static permittivity of 13.0 to 18.9 by axis.", "A shallow level's depth isn't the hybrid's own, since the model takes its mass and permittivity from the study in r²SCAN.", "The remaining notes are on the crystal's structure and ground state.", "r²SCAN+rVV10 puts Cu's and Ag's filled d levels too high, so such a compound's gap is typically 0.6 to 1.1 eV too narrow, and can close."], "caution": "Some of these results are doubtful; see the notes after them.", "values": {"host_band_gap_eV": 1.75, "stable_charges": [0, -1], "transition_levels": [{"charges": "0/-1", "above_valence_band_eV": 0.03, "below_conduction_band_eV": 1.72, "kind": "shallow acceptor"}]}, "structure": {"cell": {"a": 8.223, "b": 4.133, "c": 9.457, "beta": 107.6}, "sites": [["Ag", "2e", 0.0871, 0.25, 0.0933], ["Ba", "2e", 0.2249, 0.25, 0.7607], ["Sc", "2e", 0.6813, 0.25, 0.6533], ["Se", "2e", 0.1038, 0.25, 0.3732], ["Se", "2e", 0.544, 0.25, 0.3568], ["Se", "2e", 0.7278, 0.25, 0.9533]], "relaxed_in": "r²SCAN+rVV10", "starting_structure": "a calculated one from the Alexandria database"}, "ground_state": {"method": "r²SCAN+rVV10", "program": "our DFT code", "energy_above_hull_meV_per_atom": 0, "magnetic_order": "none"}, "notes_on_the_results": {"notes": ["VASP then ran DD-RSH-CAM on two of the defect's structures and on the perfect cell, with the atoms held. Those are the states that were stable in r²SCAN or might become so, and the hybrid hasn't tested any other charge. The valence-band top is the perfect cell's highest level, moved by r²SCAN's step from its k-point to the true top, and the gap of 1.8 eV is DD-RSH-CAM's by our DFT code. DD-RSH-CAM's share of exact exchange falls from 100% at short range to 14% at long range, which is the inverse of the crystal's electronic permittivity, and is half way between at 0.4 Å.", "As the Fermi level rises through the gap, the defect's charge goes from 0 to −1. (0/−1) is shallow: no deeper state of its hole was found, and a hydrogen-like model with a calculated band mass of 0.52 free-electron masses binds it by roughly 0.027 eV. No positive state was found to be stable in the gap.", "Counting from the valence-band top, the study from r²SCAN+rVV10's energies, in HSE06's gap of 1.4 eV, has (0/−1) shallow, about 0.027 eV from the valence-band top by a hydrogen-like model.", "At a charge of −1, its 4 nearest Se (at first 2.61 to 2.85 Å away) move about 0.05 Å inwards, and its 2 nearest Ag (at first 2.81 Å away) move about 0.15 Å inwards.", "In DD-RSH-CAM some of the charge is in a band at a charge of 0, so that state is left out.", "These further numbers aren't settled. A state at a charge of 0 isn't counted, since some of the charge is in a band. If it is counted, then by DD-RSH-CAM's own states, at 0 and −1, (0/−1) lies 0.09 eV above the valence-band top. The energy of so spread a hole depends on the cell. At its one k-point, the perfect crystal's highest filled level lies 0.34 eV below the valence-band top, and the hole gains up to 0.23 eV by exchange with itself.", "Another form of this crystal is 4 meV per atom lower, so this one may be unstable to a distortion that this supercell can't hold."], "on_the_method": {"known_error": "This sort of defect wasn't checked systematically, but donors' levels deeper than 0.1 eV were 0.4 eV from measured ones on average, and anion vacancies' 0.2 eV."}}, "run_times": {"this_property": ["Our DFT code, r²SCAN DFPT permittivity and Born charges with their ground state (12 atoms, 80 k-points, further k-points of its own for the field's response): 78 s on 16 vCPUs (AMD EPYC).", "Our DFT code, RPA@r²SCAN dielectric matrix at one q-point with its ground state (12 atoms, 2 k-points, 1,278 empty bands, 150 eV screening cutoff): 34 s on 16 vCPUs (AMD EPYC).", "Our DFT code, DD-RSH-CAM single point (12 atoms, 48 k-points): 2.0 min on 16 vCPUs (AMD EPYC).", "Our DFT code, DD-RSH-CAM's screened stand-in single point with band energies (12 atoms, 48 k-points, bands at 1 k-point): 3.2 min on 16 vCPUs (AMD EPYC).", "Our DFT code, r²SCAN single point, 2 runs (12 atoms): 12 s (36 k-points) and 22 s (120 k-points) on 4 vCPUs (AMD EPYC).", "Our DFT code, r²SCAN single point with band energies (12 atoms, 80 k-points, bands at 141 k-points): 20 s on 16 vCPUs (AMD EPYC).", "Our DFT code, r²SCAN single point with band energies (12 atoms, 80 k-points, bands at 21 k-points): 25 s on 4 vCPUs (AMD EPYC).", "Our DFT code, HSE06 single point with band energies (12 atoms, 48 k-points, bands at 1 k-point): 3.1 min on 16 vCPUs (AMD EPYC).", "Our DFT code, r²SCAN single point with band energies (12 atoms, 70 k-points, bands at 4 k-points): 17 s on 4 vCPUs (AMD EPYC).", "Our DFT code, r²SCAN DFPT Γ-point phonons, permittivity and Born charges with their ground state (12 atoms, 80 k-points, further k-points of its own for the field's response): 2.4 min on 16 vCPUs (AMD EPYC).", "pydefect, finite-size charge corrections, 8 runs: 2 to 3 s each on 4 vCPUs (AMD EPYC), summing to 17 s.", "Its runs, timed or not, include those on the perfect crystal, and the semilocal search for the defect's structures."]}}